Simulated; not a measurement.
{"formula": "Ti3Ga2N", "space_group": "P4_132", "property": "electric field gradients and quadrupole couplings", "method": {"name": "r²SCAN", "program": "dft", "known_error": "In our tests on 74 crystals, 83 quadrupole couplings of various elements lay typically 10% from the measured ones, and within 25% four times in five, though small ones can be far off."}, "notes": ["The gradients are for atoms at rest. Vzz is the tensor's principal value of largest size. A coupling is the size of eQVzz/h, for the isotope's tabulated quadrupole moment Q (Stone, IAEA, INDC(NDS)-0833, 2021)."], "caution": "Some of these results are doubtful; see the notes after them.", "structure": {"cell": {"a": 6.835}, "sites": [["Ti", "12d", 0.125, 0.2098, 0.4598], ["Ga", "8c", 0.0709, 0.0709, 0.0709], ["N", "4a", 0.375, 0.375, 0.375]], "relaxed_in": "r²SCAN", "starting_structure": "a calculated one from the Alexandria database"}, "values": {"sites": {"Ti": {"Vzz_1e21_V_per_m2": 6.3, "asymmetry": 0.59, "isotope": "49Ti", "quadrupole_coupling_size_MHz": 37.6, "highest_NQR_line_MHz": 7.77}, "Ga": {"Vzz_1e21_V_per_m2": -5.89, "asymmetry": 0.0, "Vzz_axis": "along ⟨111⟩", "isotope": "69Ga", "quadrupole_coupling_size_MHz": 24.4, "highest_NQR_line_MHz": 12.2}, "N": {"Vzz_1e21_V_per_m2": -0.18, "asymmetry": 0.0, "isotope": "14N", "quadrupole_coupling_size_MHz": 0.087, "highest_NQR_line_MHz": 0.066}}}, "ground_state": {"method": "r²SCAN", "program": "dft", "energy_above_hull_meV_per_atom": 44, "magnetic_order": "none"}, "notes_on_the_results": {"notes": ["Among the atoms of Ga, Vzz lies along 4 different directions.", "By Löwdin's projections, Ga's p orbital along the axis of Vzz holds 0.99 electrons, and the two across it 0.81 each on average. These counts move charge from anions to cations, so they compare only between sites with like neighbours, and to about 0.03 electron. In our tests an imbalance of under 0.2 electron followed the gradient poorly.", "At Ti and N, a coarser mesh of k-points may change the gradient by up to a quarter, or by 0.04 × 10²¹ V/m² where it is small."]}, "run_times": {"this_property": ["r²SCAN single point with electric field gradients (24 atoms, 686 k-points): 26 s on 16 vCPUs (AMD EPYC).", "r²SCAN single point with electric field gradients (24 atoms, 250 k-points): 35 s on 4 vCPUs (AMD EPYC).", "r²SCAN single point (24 atoms, 250 k-points): 64 s on 4 vCPUs (AMD EPYC).", "Together these used 14 vCPU-minutes."]}}